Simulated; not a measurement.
{"material": "amorphous La₀.₇Ca₀.₃O₁.₃₅ on GaN", "family": "amorphous insulators on GaN and silicon carbide", "design": {"channel": "GaN", "host": "La", "guest": "Ca", "share": 0.3, "nitrogen": 0}, "what": "one periodic stack of amorphous La₀.₇Ca₀.₃O₁.₃₅ and GaN(0001), with two interfaces", "formula": "Ca13Ga120La30H18N120O67", "method": "Quenched from the melt with the learned potential PET-MAD, and partly relaxed in r²SCAN with the channel's inner planes held. The barriers use this stack's line-up, HSE06 edges for the channel, and dielectric-dependent PBE0 edges for the vibrating glass. The channel is two mirrored halves, whose backs are capped with hydrogen and face each other across a gap.", "check_against_measurements": {"summary": "Barriers for holes were compared with 18 photoemission values from three groups, mostly of simple oxides on GaN. A change of insulator within one group's values was 0.63 eV off, against 1.03 eV for predicting no change, but among the metal oxides alone it was hardly better than predicting no change. Barriers for electrons failed the same check (1.6 eV off, no better than no change), and oxynitrides, the interface's own dipole and the other properties are unchecked.", "properties": {"barrier for holes": {"bar": "missed, with an error in a change of 0.63 eV, where 0.5 was allowed and predicting no change gives 1.03", "least_change_taken_as_resolved": "0.65 eV"}}, "failed": {"barrier for electrons": "an error in a change of 1.63 eV, against a bar of 0.50 and 1.60 for predicting no change"}}, "known_limit": "Against 12 measured cases on GaN and SiC, ten of this method's conduction edges were within about 0.8 eV, as often high as low. MgO's was about 3 eV too low, and that of an oxide of Al and Ti 1.5 eV too high. So a change in the barrier for electrons between insulators was no better than predicting none.", "caveats": ["By our own rule, a cell is partly crystallised if its cations' strongest Bragg peak is over half a perfect crystal's. Glassy ones have 0.15 to 0.4 of it, and some lie between.", "The hybrid's gaps of these glasses can miss those of real films by about 2 eV either way. Silica's is 9.9 eV against a measured 8.9 (Afanas'ev and Stesmans, 2000), and MgO's barriers on GaN are 2.3 eV for holes and 0.1 for electrons, against a measured 1.2 and 2.8 (Supardan and colleagues, 2019)."], "against_photoemission": "This very pair wasn't compared. In the check's La₂O₃ on GaN, the barrier for holes is 0.97 eV below one group's measured value. This design may miss by another amount.", "quench_ps": 13.8, "partly_crystallised": false, "strongest_bragg_peak_of_the_cations": 0.284, "barriers_ev": {"electrons": 1.813, "holes": -0.029}, "r2scan_gap_at_one_k_point_ev": 1.429, "largest_force_left_ev_angstrom": 0.397, "structure_from_learned_potential": {"lattice_angstrom": [[9.567, 5.524, 0.0], [-9.567, 5.524, 0.0], [0.0, 0.0, 49.422]], "sites_fractional": [["Ga", 0.001, 0.5009, 0.5674], ["Ga", 0.175, 0.8485, 0.5669], ["Ga", 0.9995, 0.9997, 0.5588], ["Ga", 0.1722, 0.3315, 0.5689], ["Ga", 0.3296, 0.6721, 0.5694], ["Ga", 0.3402, 0.168, 0.559], ["Ga", 0.4998, 0.5018, 0.5711], ["Ga", 0.6591, 0.8286, 0.5683], ["Ga", 0.51, 0.0082, 0.5659], ["Ga", 0.6728, 0.3356, 0.5711], ["Ga", 0.8329, 0.6721, 0.5683], ["Ga", 0.8359, 0.167, 0.5705], ["N", 0.1651, 0.6736, 0.5552], ["N", 0.341, 0.0035, 0.5521], ["N", 0.17, 0.166, 0.5534], ["N", 0.3337, 0.503, 0.5565], ["N", 0.4981, 0.8346, 0.5545], ["N", 0.5054, 0.3382, 0.5558], ["N", 0.6643, 0.665, 0.5551], ["N", 0.8312, 0.9989, 0.5555], ["N", 0.6785, 0.1757, 0.5546], ["N", 0.8345, 0.5047, 0.5557], ["N", 0.0016, 0.8342, 0.5536], ["N", 0.0044, 0.332, 0.556], ["Ga", 0.1668, 0.6669, 0.5155], ["Ga", 0.3342, 0.9981, 0.5131], ["Ga", 0.1674, 0.1689, 0.5129], ["Ga", 0.3342, 0.5013, 0.5163], ["Ga", 0.4991, 0.8326, 0.5152], ["Ga", 0.5047, 0.3378, 0.515], ["Ga", 0.6662, 0.6662, 0.5157], ["Ga", 0.8296, 0.0, 0.5146], ["Ga", 0.669, 0.169, 0.5154], ["Ga", 0.8334, 0.5003, 0.5159], ["Ga", 0.9998, 0.8303, 0.5139], ["Ga", 1.0, 0.3328, 0.5159], ["N", 0.0, 0.5, 0.5022], ["N", 0.1667, 0.8333, 0.5022], ["N", 0.0, 0.0, 0.5022], ["N", 0.1667, 0.3333, 0.5022], ["N", 0.3333, 0.6667, 0.5022], ["N", 0.3333, 0.1667, 0.5022], ["N", 0.5, 0.5, 0.5022], ["N", 0.6667, 0.8333, 0.5022], ["N", 0.5, 0.0, 0.5022], ["N", 0.6667, 0.3333, 0.5022], ["N", 0.8333, 0.6667, 0.5022], ["N", 0.8333, 0.1667, 0.5022], ["Ga", 0.0, 0.5, 0.4626], ["Ga", 0.1667, 0.8333, 0.4626], ["Ga", 0.0, 0.0, 0.4626], ["Ga", 0.1667, 0.3333, 0.4626], ["Ga", 0.3333, 0.6667, 0.4626], ["Ga", 0.3333, 0.1667, 0.4626], ["Ga", 0.5, 0.5, 0.4626], ["Ga", 0.6667, 0.8333, 0.4626], ["Ga", 0.5, 0.0, 0.4626], ["Ga", 0.6667, 0.3333, 0.4626], ["Ga", 0.8333, 0.6667, 0.4626], ["Ga", 0.8333, 0.1667, 0.4626], ["N", 0.1667, 0.6667, 0.4497], ["N", 0.3333, 1.0, 0.4497], ["N", 0.1667, 0.1667, 0.4497], ["N", 0.3333, 0.5, 0.4497], ["N", 0.5, 0.8333, 0.4497], ["N", 0.5, 0.3333, 0.4497], ["N", 0.6667, 0.6667, 0.4497], ["N", 0.8333, 1.0, 0.4497], ["N", 0.6667, 0.1667, 0.4497], ["N", 0.8333, 0.5, 0.4497], ["N", 0.0, 0.8333, 0.4497], ["N", 1.0, 0.3333, 0.4497], ["Ga", 0.1667, 0.6667, 0.4101], ["Ga", 0.3333, 1.0, 0.4101], ["Ga", 0.1667, 0.1667, 0.4101], ["Ga", 0.3333, 0.5, 0.4101], ["Ga", 0.5, 0.8333, 0.4101], ["Ga", 0.5, 0.3333, 0.4101], ["Ga", 0.6667, 0.6667, 0.4101], ["Ga", 0.8333, 1.0, 0.4101], ["Ga", 0.6667, 0.1667, 0.4101], ["Ga", 0.8333, 0.5, 0.4101], ["Ga", 0.0, 0.8333, 0.4101], ["Ga", 1.0, 0.3333, 0.4101], ["N", 0.0, 0.5, 0.3971], ["N", 0.1667, 0.8333, 0.3971], ["N", 0.0, 0.0, 0.3971], ["N", 0.1667, 0.3333, 0.3971], ["N", 0.3333, 0.6667, 0.3971], ["N", 0.3333, 0.1667, 0.3971], ["N", 0.5, 0.5, 0.3971], ["N", 0.6667, 0.8333, 0.3971], ["N", 0.5, 0.0, 0.3971], ["N", 0.6667, 0.3333, 0.3971], ["N", 0.8333, 0.6667, 0.3971], ["N", 0.8333, 0.1667, 0.3971], ["Ga", 0.0, 0.5, 0.3575], ["Ga", 0.1667, 0.8333, 0.3575], ["Ga", 0.0, 0.0, 0.3575], ["Ga", 0.1667, 0.3333, 0.3575], ["Ga", 0.3333, 0.6667, 0.3575], ["Ga", 0.3333, 0.1667, 0.3575], ["Ga", 0.5, 0.5, 0.3575], ["Ga", 0.6667, 0.8333, 0.3575], ["Ga", 0.5, 0.0, 0.3575], ["Ga", 0.6667, 0.3333, 0.3575], ["Ga", 0.8333, 0.6667, 0.3575], ["Ga", 0.8333, 0.1667, 0.3575], ["N", 0.1667, 0.6667, 0.3446], ["N", 0.3333, 1.0, 0.3446], ["N", 0.1667, 0.1667, 0.3446], ["N", 0.3333, 0.5, 0.3446], ["N", 0.5, 0.8333, 0.3446], ["N", 0.5, 0.3333, 0.3446], ["N", 0.6667, 0.6667, 0.3446], ["N", 0.8333, 1.0, 0.3446], ["N", 0.6667, 0.1667, 0.3446], ["N", 0.8333, 0.5, 0.3446], ["N", 0.0, 0.8333, 0.3446], ["N", 1.0, 0.3333, 0.3446], ["H", 0.3333, 1.0, 0.3239], ["H", 0.1667, 0.1667, 0.3239], ["H", 0.3333, 0.5, 0.3239], ["H", 0.5, 0.8333, 0.3239], ["H", 0.6667, 0.6667, 0.3239], ["H", 0.6667, 0.1667, 0.3239], ["H", 0.8333, 0.5, 0.3239], ["H", 0.0, 0.8333, 0.3239], ["H", 1.0, 0.3333, 0.3239], ["Ga", 0.0084, 0.5, 0.9997], ["Ga", 0.1667, 0.833, 0.9982], ["Ga", 0.0012, 0.9986, 0.9986], ["Ga", 0.1657, 0.3314, 0.0096], ["Ga", 0.3381, 0.6661, 0.9996], ["Ga", 0.342, 0.1852, 0.0007], ["Ga", 0.4871, 0.4786, 0.001], ["Ga", 0.6713, 0.83, 0.0009], ["Ga", 0.5003, 0.9998, 0.0075], ["Ga", 0.6656, 0.3241, 0.9998], ["Ga", 0.8245, 0.652, 0.9984], ["Ga", 0.8329, 0.1626, 0.9969], ["N", 0.173, 0.67, 0.0127], ["N", 0.3335, 0.007, 0.0111], ["N", 0.1668, 0.163, 0.014], ["N", 0.3335, 0.4993, 0.0143], ["N", 0.5026, 0.8326, 0.0134], ["N", 0.5097, 0.3318, 0.0159], ["N", 0.6568, 0.6532, 0.0121], ["N", 0.8378, 0.0011, 0.0127], ["N", 0.6709, 0.1619, 0.0138], ["N", 0.8359, 0.4912, 0.0124], ["N", 0.9957, 0.828, 0.0112], ["N", 0.9964, 0.3279, 0.0134], ["Ga", 0.1672, 0.6671, 0.0522], ["Ga", 0.3312, 0.0004, 0.0528], ["Ga", 0.1659, 0.1632, 0.0539], ["Ga", 0.336, 0.5025, 0.0541], ["Ga", 0.5007, 0.8317, 0.0535], ["Ga", 0.5019, 0.3335, 0.0541], ["Ga", 0.6662, 0.6646, 0.0521], ["Ga", 0.8346, 0.0012, 0.052], ["Ga", 0.6695, 0.1684, 0.0533], ["Ga", 0.8335, 0.4992, 0.052], ["Ga", 0.9987, 0.8321, 0.0515], ["Ga", 0.9964, 0.3326, 0.0534], ["N", 0.0, 0.5, 0.0655], ["N", 0.1667, 0.8333, 0.0655], ["N", 0.0, 0.0, 0.0655], ["N", 0.1667, 0.3333, 0.0655], ["N", 0.3333, 0.6667, 0.0655], ["N", 0.3333, 0.1667, 0.0655], ["N", 0.5, 0.5, 0.0655], ["N", 0.6667, 0.8333, 0.0655], ["N", 0.5, 0.0, 0.0655], ["N", 0.6667, 0.3333, 0.0655], ["N", 0.8333, 0.6667, 0.0655], ["N", 0.8333, 0.1667, 0.0655], ["Ga", 0.0, 0.5, 0.1051], ["Ga", 0.1667, 0.8333, 0.1051], ["Ga", 0.0, 0.0, 0.1051], ["Ga", 0.1667, 0.3333, 0.1051], ["Ga", 0.3333, 0.6667, 0.1051], ["Ga", 0.3333, 0.1667, 0.1051], ["Ga", 0.5, 0.5, 0.1051], ["Ga", 0.6667, 0.8333, 0.1051], ["Ga", 0.5, 0.0, 0.1051], ["Ga", 0.6667, 0.3333, 0.1051], ["Ga", 0.8333, 0.6667, 0.1051], ["Ga", 0.8333, 0.1667, 0.1051], ["N", 0.1667, 0.6667, 0.1181], ["N", 0.3333, 1.0, 0.1181], ["N", 0.1667, 0.1667, 0.1181], ["N", 0.3333, 0.5, 0.1181], ["N", 0.5, 0.8333, 0.1181], ["N", 0.5, 0.3333, 0.1181], ["N", 0.6667, 0.6667, 0.1181], ["N", 0.8333, 1.0, 0.1181], ["N", 0.6667, 0.1667, 0.1181], ["N", 0.8333, 0.5, 0.1181], ["N", 0.0, 0.8333, 0.1181], ["N", 1.0, 0.3333, 0.1181], ["Ga", 0.1667, 0.6667, 0.1577], ["Ga", 0.3333, 1.0, 0.1577], ["Ga", 0.1667, 0.1667, 0.1577], ["Ga", 0.3333, 0.5, 0.1577], ["Ga", 0.5, 0.8333, 0.1577], ["Ga", 0.5, 0.3333, 0.1577], ["Ga", 0.6667, 0.6667, 0.1577], ["Ga", 0.8333, 1.0, 0.1577], ["Ga", 0.6667, 0.1667, 0.1577], ["Ga", 0.8333, 0.5, 0.1577], ["Ga", 0.0, 0.8333, 0.1577], ["Ga", 1.0, 0.3333, 0.1577], ["N", 0.0, 0.5, 0.1706], ["N", 0.1667, 0.8333, 0.1706], ["N", 0.0, 0.0, 0.1706], ["N", 0.1667, 0.3333, 0.1706], ["N", 0.3333, 0.6667, 0.1706], ["N", 0.3333, 0.1667, 0.1706], ["N", 0.5, 0.5, 0.1706], ["N", 0.6667, 0.8333, 0.1706], ["N", 0.5, 0.0, 0.1706], ["N", 0.6667, 0.3333, 0.1706], ["N", 0.8333, 0.6667, 0.1706], ["N", 0.8333, 0.1667, 0.1706], ["Ga", 0.0, 0.5, 0.2102], ["Ga", 0.1667, 0.8333, 0.2102], ["Ga", 0.0, 0.0, 0.2102], ["Ga", 0.1667, 0.3333, 0.2102], ["Ga", 0.3333, 0.6667, 0.2102], ["Ga", 0.3333, 0.1667, 0.2102], ["Ga", 0.5, 0.5, 0.2102], ["Ga", 0.6667, 0.8333, 0.2102], ["Ga", 0.5, 0.0, 0.2102], ["Ga", 0.6667, 0.3333, 0.2102], ["Ga", 0.8333, 0.6667, 0.2102], ["Ga", 0.8333, 0.1667, 0.2102], ["N", 0.1667, 0.6667, 0.2232], ["N", 0.3333, 1.0, 0.2232], ["N", 0.1667, 0.1667, 0.2232], ["N", 0.3333, 0.5, 0.2232], ["N", 0.5, 0.8333, 0.2232], ["N", 0.5, 0.3333, 0.2232], ["N", 0.6667, 0.6667, 0.2232], ["N", 0.8333, 1.0, 0.2232], ["N", 0.6667, 0.1667, 0.2232], ["N", 0.8333, 0.5, 0.2232], ["N", 0.0, 0.8333, 0.2232], ["N", 1.0, 0.3333, 0.2232], ["H", 0.3333, 1.0, 0.2438], ["H", 0.1667, 0.1667, 0.2438], ["H", 0.3333, 0.5, 0.2438], ["H", 0.5, 0.8333, 0.2438], ["H", 0.6667, 0.6667, 0.2438], ["H", 0.6667, 0.1667, 0.2438], ["H", 0.8333, 0.5, 0.2438], ["H", 0.0, 0.8333, 0.2438], ["H", 1.0, 0.3333, 0.2438], ["O", 0.5494, 0.5138, 0.9158], ["O", 0.5544, 0.413, 0.8602], ["Ca", 0.5888, 0.5991, 0.6974], ["La", 0.8278, 0.8885, 0.6331], ["O", 0.0846, 0.2151, 0.7376], ["Ca", 0.8384, 0.4431, 0.9434], ["O", 0.4306, 0.0414, 0.9046], ["La", 0.2083, 0.4059, 0.701], ["O", 0.8509, 0.4169, 0.762], ["O", 0.624, 0.6972, 0.8664], ["La", 0.6559, 0.1664, 0.637], ["La", 0.5138, 0.7337, 0.7575], ["O", 0.6836, 0.9887, 0.7595], ["O", 0.1924, 0.9125, 0.6023], ["O", 0.6401, 0.9369, 0.9128], ["O", 0.1765, 0.8341, 0.9614], ["O", 0.0526, 0.9605, 0.6496], ["O", 0.1411, 0.8705, 0.7673], ["O", 0.6857, 0.6952, 0.7372], ["La", 0.5514, 0.7061, 0.9314], ["O", 0.4509, 0.2313, 0.7489], ["O", 0.0542, 0.4282, 0.8406], ["O", 0.9891, 0.6265, 0.9127], ["O", 0.8925, 0.6191, 0.6597], ["O", 0.2839, 0.2425, 0.9106], ["Ca", 0.3634, 0.8935, 0.6261], ["O", 0.9017, 0.2245, 0.7958], ["Ca", 0.3685, 0.9964, 0.753], ["La", 0.2067, 0.9039, 0.8137], ["La", 0.6528, 0.0233, 0.8067], ["O", 0.525, 0.7488, 0.8043], ["O", 0.3693, 0.6601, 0.9636], ["O", 0.8305, 0.6723, 0.7843], ["Ca", 0.8407, 0.9997, 0.9387], ["O", 0.2201, 0.8177, 0.8625], ["O", 0.8803, 0.3058, 0.6643], ["O", 0.2978, 0.3942, 0.835], ["La", 0.2544, 0.1489, 0.6317], ["La", 0.5982, 0.2253, 0.8654], ["La", 0.3881, 0.4521, 0.8783], ["O", 0.5421, 0.9191, 0.6545], ["La", 0.2879, 0.3075, 0.7642], ["La", 0.6594, 0.4617, 0.7542], ["O", 0.3121, 0.6882, 0.6062], ["Ca", 0.6259, 0.1183, 0.9328], ["Ca", 0.973, 0.8018, 0.942], ["O", 0.8507, 0.7121, 0.6053], ["O", 0.3914, 0.6208, 0.6825], ["La", 0.7552, 0.5888, 0.8885], ["La", 0.0579, 0.1975, 0.8271], ["Ca", 0.1799, 0.2505, 0.9467], ["La", 0.4383, 0.8682, 0.879], ["La", 0.4624, 0.6546, 0.6346], ["La", 0.2113, 0.0314, 0.885], ["La", 0.1966, 0.6701, 0.9363], ["La", 0.8784, 0.4823, 0.6942], ["Ca", 0.0908, 0.8533, 0.686], ["O", 0.8466, 0.1544, 0.6082], ["La", 0.4135, 0.2274, 0.6987], ["O", 0.2534, 0.2743, 0.6687], ["Ca", 0.4948, 0.31, 0.9327], ["O", 0.1713, 0.2805, 0.6047], ["O", 0.2077, 0.7721, 0.6619], ["O", 0.8261, 0.1702, 0.96], ["La", 0.1148, 0.6403, 0.7536], ["O", 0.6233, 0.2762, 0.9644], ["O", 0.269, 0.5225, 0.772], ["O", 0.5254, 0.4709, 0.7892], ["O", 0.9732, 0.7035, 0.7222], ["O", 0.8496, 0.8307, 0.9091], ["O", 0.3039, 0.9891, 0.7074], ["Ca", 0.6901, 0.5254, 0.6303], ["O", 0.4112, 0.9599, 0.7982], ["O", 0.6363, 0.025, 0.8559], ["O", 0.3545, 0.1138, 0.8515], ["O", 0.4962, 0.4947, 0.6082], ["O", 0.6727, 0.6981, 0.6557], ["O", 0.6447, 0.8178, 0.6049], ["O", 0.6936, 0.3309, 0.908], ["O", 0.8146, 0.9277, 0.8245], ["O", 0.6838, 0.3484, 0.6078], ["O", 0.3521, 0.7834, 0.7383], ["La", 0.03, 0.339, 0.6295], ["O", 0.6987, 0.8348, 0.9651], ["La", 0.9282, 0.8366, 0.7535], ["La", 0.0432, 0.6988, 0.6255], ["O", 0.3706, 0.3274, 0.9727], ["O", 0.3973, 0.428, 0.723], ["O", 0.0429, 0.0845, 0.8678], ["O", 0.8126, 0.6166, 0.9625], ["O", 0.8635, 0.582, 0.8492], ["La", 0.7922, 0.9367, 0.8711], ["Ca", 0.4332, 0.2907, 0.8202], ["Ca", 0.0536, 0.5966, 0.8685], ["O", 0.659, 0.2602, 0.8204], ["O", 0.5201, 0.0481, 0.6012], ["O", 0.0415, 0.4929, 0.9635], ["O", 0.0043, 0.4932, 0.6047], ["O", 0.4395, 0.148, 0.654], ["La", 0.279, 0.5815, 0.8152], ["O", 0.0352, 0.0329, 0.9616], ["La", 0.6831, 0.6722, 0.8191], ["O", 0.205, 0.1434, 0.8015], ["La", 0.8871, 0.2261, 0.7502], ["La", 0.8854, 0.4401, 0.8112], ["La", 0.3931, 0.8385, 0.691], ["O", 0.3418, 0.6429, 0.9014], ["O", 0.123, 0.652, 0.8018], ["O", 0.0478, 0.4596, 0.7198], ["O", 0.6459, 0.4187, 0.7029]]}, "structure_after_r2scan": {"lattice_angstrom": [[9.567, 5.524, 0.0], [-9.567, 5.524, 0.0], [0.0, 0.0, 49.422]], "sites_fractional": [["Ga", 0.0016, 0.4924, 0.5674], ["Ga", 0.1628, 0.8343, 0.5674], ["Ga", 0.999, 0.9982, 0.5604], ["Ga", 0.1665, 0.3296, 0.5679], ["Ga", 0.3289, 0.6703, 0.5689], ["Ga", 0.3383, 0.1628, 0.5602], ["Ga", 0.4943, 0.4963, 0.5708], ["Ga", 0.6592, 0.8263, 0.5704], ["Ga", 0.5021, 0.0073, 0.5675], ["Ga", 0.672, 0.3335, 0.5698], ["Ga", 0.8282, 0.6627, 0.5685], ["Ga", 0.832, 0.164, 0.5704], ["N", 0.1627, 0.6668, 0.5546], ["N", 0.3302, 0.9942, 0.5525], ["N", 0.1694, 0.1635, 0.5531], ["N", 0.3308, 0.5009, 0.5559], ["N", 0.4997, 0.8365, 0.5555], ["N", 0.5026, 0.334, 0.5553], ["N", 0.6608, 0.6611, 0.5556], ["N", 0.8296, 0.9961, 0.5559], ["N", 0.672, 0.1694, 0.5546], ["N", 0.8368, 0.5007, 0.555], ["N", 0.9943, 0.8295, 0.5537], ["N", 0.9988, 0.3246, 0.5544], ["Ga", 0.1663, 0.6662, 0.5155], ["Ga", 0.3331, 0.9973, 0.5138], ["Ga", 0.1671, 0.168, 0.5134], ["Ga", 0.3338, 0.5011, 0.5163], ["Ga", 0.4998, 0.8335, 0.5161], ["Ga", 0.5036, 0.3368, 0.5152], ["Ga", 0.6658, 0.6661, 0.5163], ["Ga", 0.8297, 0.9996, 0.5154], ["Ga", 0.6681, 0.1678, 0.5158], ["Ga", 0.8342, 0.5001, 0.5159], ["Ga", 0.9991, 0.8305, 0.5144], ["Ga", 0.9991, 0.3319, 0.5155], ["N", 0.0, 0.5, 0.5022], ["N", 0.1667, 0.8333, 0.5022], ["N", 0.0, 0.0, 0.5022], ["N", 0.1667, 0.3333, 0.5022], ["N", 0.3333, 0.6667, 0.5022], ["N", 0.3333, 0.1667, 0.5022], ["N", 0.5, 0.5, 0.5022], ["N", 0.6667, 0.8333, 0.5022], ["N", 0.5, 0.0, 0.5022], ["N", 0.6667, 0.3333, 0.5022], ["N", 0.8333, 0.6667, 0.5022], ["N", 0.8333, 0.1667, 0.5022], ["Ga", 0.0, 0.5, 0.4626], ["Ga", 0.1667, 0.8333, 0.4626], ["Ga", 0.0, 0.0, 0.4626], ["Ga", 0.1667, 0.3333, 0.4626], ["Ga", 0.3333, 0.6667, 0.4626], ["Ga", 0.3333, 0.1667, 0.4626], ["Ga", 0.5, 0.5, 0.4626], ["Ga", 0.6667, 0.8333, 0.4626], ["Ga", 0.5, 0.0, 0.4626], ["Ga", 0.6667, 0.3333, 0.4626], ["Ga", 0.8333, 0.6667, 0.4626], ["Ga", 0.8333, 0.1667, 0.4626], ["N", 0.1667, 0.6667, 0.4497], ["N", 0.3333, 1.0, 0.4497], ["N", 0.1667, 0.1667, 0.4497], ["N", 0.3333, 0.5, 0.4497], ["N", 0.5, 0.8333, 0.4497], ["N", 0.5, 0.3333, 0.4497], ["N", 0.6667, 0.6667, 0.4497], ["N", 0.8333, 1.0, 0.4497], ["N", 0.6667, 0.1667, 0.4497], ["N", 0.8333, 0.5, 0.4497], ["N", 0.0, 0.8333, 0.4497], ["N", 1.0, 0.3333, 0.4497], ["Ga", 0.1667, 0.6667, 0.4101], ["Ga", 0.3333, 1.0, 0.4101], ["Ga", 0.1667, 0.1667, 0.4101], ["Ga", 0.3333, 0.5, 0.4101], ["Ga", 0.5, 0.8333, 0.4101], ["Ga", 0.5, 0.3333, 0.4101], ["Ga", 0.6667, 0.6667, 0.4101], ["Ga", 0.8333, 1.0, 0.4101], ["Ga", 0.6667, 0.1667, 0.4101], ["Ga", 0.8333, 0.5, 0.4101], ["Ga", 0.0, 0.8333, 0.4101], ["Ga", 1.0, 0.3333, 0.4101], ["N", 0.0, 0.5, 0.3971], ["N", 0.1667, 0.8333, 0.3971], ["N", 0.0, 0.0, 0.3971], ["N", 0.1667, 0.3333, 0.3971], ["N", 0.3333, 0.6667, 0.3971], ["N", 0.3333, 0.1667, 0.3971], ["N", 0.5, 0.5, 0.3971], ["N", 0.6667, 0.8333, 0.3971], ["N", 0.5, 0.0, 0.3971], ["N", 0.6667, 0.3333, 0.3971], ["N", 0.8333, 0.6667, 0.3971], ["N", 0.8333, 0.1667, 0.3971], ["Ga", 0.0, 0.5, 0.3575], ["Ga", 0.1667, 0.8333, 0.3575], ["Ga", 0.0, 0.0, 0.3575], ["Ga", 0.1667, 0.3333, 0.3575], ["Ga", 0.3333, 0.6667, 0.3575], ["Ga", 0.3333, 0.1667, 0.3575], ["Ga", 0.5, 0.5, 0.3575], ["Ga", 0.6667, 0.8333, 0.3575], ["Ga", 0.5, 0.0, 0.3575], ["Ga", 0.6667, 0.3333, 0.3575], ["Ga", 0.8333, 0.6667, 0.3575], ["Ga", 0.8333, 0.1667, 0.3575], ["N", 0.1667, 0.6667, 0.3446], ["N", 0.3333, 1.0, 0.3446], ["N", 0.1667, 0.1667, 0.3446], ["N", 0.3333, 0.5, 0.3446], ["N", 0.5, 0.8333, 0.3446], ["N", 0.5, 0.3333, 0.3446], ["N", 0.6667, 0.6667, 0.3446], ["N", 0.8333, 1.0, 0.3446], ["N", 0.6667, 0.1667, 0.3446], ["N", 0.8333, 0.5, 0.3446], ["N", 0.0, 0.8333, 0.3446], ["N", 1.0, 0.3333, 0.3446], ["H", 0.3333, 1.0, 0.3239], ["H", 0.1667, 0.1667, 0.3239], ["H", 0.3333, 0.5, 0.3239], ["H", 0.5, 0.8333, 0.3239], ["H", 0.6667, 0.6667, 0.3239], ["H", 0.6667, 0.1667, 0.3239], ["H", 0.8333, 0.5, 0.3239], ["H", 0.0, 0.8333, 0.3239], ["H", 1.0, 0.3333, 0.3239], ["Ga", 0.0066, 0.4997, 0.999], ["Ga", 0.1658, 0.8351, 0.998], ["Ga", 0.0007, 0.0017, 0.9984], ["Ga", 0.1676, 0.3329, 0.0086], ["Ga", 0.3366, 0.667, 0.9991], ["Ga", 0.3403, 0.1866, 0.0001], ["Ga", 0.4862, 0.4807, 0.0003], ["Ga", 0.6696, 0.8308, 0.0001], ["Ga", 0.5001, 0.0018, 0.0066], ["Ga", 0.6636, 0.3264, 0.9994], ["Ga", 0.8257, 0.6563, 0.9985], ["Ga", 0.8319, 0.1648, 0.9968], ["N", 0.1713, 0.6706, 0.0125], ["N", 0.3334, 0.0086, 0.0113], ["N", 0.1663, 0.1639, 0.0144], ["N", 0.3338, 0.5016, 0.0144], ["N", 0.5013, 0.8342, 0.0131], ["N", 0.5077, 0.3336, 0.0157], ["N", 0.6567, 0.6552, 0.0121], ["N", 0.8357, 0.0018, 0.0126], ["N", 0.6698, 0.1646, 0.0137], ["N", 0.8352, 0.493, 0.0122], ["N", 0.9961, 0.8313, 0.0115], ["N", 0.998, 0.3294, 0.0132], ["Ga", 0.1669, 0.6672, 0.0517], ["Ga", 0.3312, 0.0008, 0.0524], ["Ga", 0.1658, 0.1636, 0.0536], ["Ga", 0.3359, 0.5026, 0.0537], ["Ga", 0.5006, 0.832, 0.0529], ["Ga", 0.5018, 0.3339, 0.0537], ["Ga", 0.6658, 0.6646, 0.0517], ["Ga", 0.8343, 0.0012, 0.0517], ["Ga", 0.6692, 0.1686, 0.0529], ["Ga", 0.8334, 0.4993, 0.0516], ["Ga", 0.9987, 0.8327, 0.0513], ["Ga", 0.9968, 0.3327, 0.0529], ["N", 0.0, 0.5, 0.0655], ["N", 0.1667, 0.8333, 0.0655], ["N", 0.0, 0.0, 0.0655], ["N", 0.1667, 0.3333, 0.0655], ["N", 0.3333, 0.6667, 0.0655], ["N", 0.3333, 0.1667, 0.0655], ["N", 0.5, 0.5, 0.0655], ["N", 0.6667, 0.8333, 0.0655], ["N", 0.5, 0.0, 0.0655], ["N", 0.6667, 0.3333, 0.0655], ["N", 0.8333, 0.6667, 0.0655], ["N", 0.8333, 0.1667, 0.0655], ["Ga", 0.0, 0.5, 0.1051], ["Ga", 0.1667, 0.8333, 0.1051], ["Ga", 0.0, 0.0, 0.1051], ["Ga", 0.1667, 0.3333, 0.1051], ["Ga", 0.3333, 0.6667, 0.1051], ["Ga", 0.3333, 0.1667, 0.1051], ["Ga", 0.5, 0.5, 0.1051], ["Ga", 0.6667, 0.8333, 0.1051], ["Ga", 0.5, 0.0, 0.1051], ["Ga", 0.6667, 0.3333, 0.1051], ["Ga", 0.8333, 0.6667, 0.1051], ["Ga", 0.8333, 0.1667, 0.1051], ["N", 0.1667, 0.6667, 0.1181], ["N", 0.3333, 1.0, 0.1181], ["N", 0.1667, 0.1667, 0.1181], ["N", 0.3333, 0.5, 0.1181], ["N", 0.5, 0.8333, 0.1181], ["N", 0.5, 0.3333, 0.1181], ["N", 0.6667, 0.6667, 0.1181], ["N", 0.8333, 1.0, 0.1181], ["N", 0.6667, 0.1667, 0.1181], ["N", 0.8333, 0.5, 0.1181], ["N", 0.0, 0.8333, 0.1181], ["N", 1.0, 0.3333, 0.1181], ["Ga", 0.1667, 0.6667, 0.1577], ["Ga", 0.3333, 1.0, 0.1577], ["Ga", 0.1667, 0.1667, 0.1577], ["Ga", 0.3333, 0.5, 0.1577], ["Ga", 0.5, 0.8333, 0.1577], ["Ga", 0.5, 0.3333, 0.1577], ["Ga", 0.6667, 0.6667, 0.1577], ["Ga", 0.8333, 1.0, 0.1577], ["Ga", 0.6667, 0.1667, 0.1577], ["Ga", 0.8333, 0.5, 0.1577], ["Ga", 0.0, 0.8333, 0.1577], ["Ga", 1.0, 0.3333, 0.1577], ["N", 0.0, 0.5, 0.1706], ["N", 0.1667, 0.8333, 0.1706], ["N", 0.0, 0.0, 0.1706], ["N", 0.1667, 0.3333, 0.1706], ["N", 0.3333, 0.6667, 0.1706], ["N", 0.3333, 0.1667, 0.1706], ["N", 0.5, 0.5, 0.1706], ["N", 0.6667, 0.8333, 0.1706], ["N", 0.5, 0.0, 0.1706], ["N", 0.6667, 0.3333, 0.1706], ["N", 0.8333, 0.6667, 0.1706], ["N", 0.8333, 0.1667, 0.1706], ["Ga", 0.0, 0.5, 0.2102], ["Ga", 0.1667, 0.8333, 0.2102], ["Ga", 0.0, 0.0, 0.2102], ["Ga", 0.1667, 0.3333, 0.2102], ["Ga", 0.3333, 0.6667, 0.2102], ["Ga", 0.3333, 0.1667, 0.2102], ["Ga", 0.5, 0.5, 0.2102], ["Ga", 0.6667, 0.8333, 0.2102], ["Ga", 0.5, 0.0, 0.2102], ["Ga", 0.6667, 0.3333, 0.2102], ["Ga", 0.8333, 0.6667, 0.2102], ["Ga", 0.8333, 0.1667, 0.2102], ["N", 0.1667, 0.6667, 0.2232], ["N", 0.3333, 1.0, 0.2232], ["N", 0.1667, 0.1667, 0.2232], ["N", 0.3333, 0.5, 0.2232], ["N", 0.5, 0.8333, 0.2232], ["N", 0.5, 0.3333, 0.2232], ["N", 0.6667, 0.6667, 0.2232], ["N", 0.8333, 1.0, 0.2232], ["N", 0.6667, 0.1667, 0.2232], ["N", 0.8333, 0.5, 0.2232], ["N", 0.0, 0.8333, 0.2232], ["N", 1.0, 0.3333, 0.2232], ["H", 0.3333, 1.0, 0.2438], ["H", 0.1667, 0.1667, 0.2438], ["H", 0.3333, 0.5, 0.2438], ["H", 0.5, 0.8333, 0.2438], ["H", 0.6667, 0.6667, 0.2438], ["H", 0.6667, 0.1667, 0.2438], ["H", 0.8333, 0.5, 0.2438], ["H", 0.0, 0.8333, 0.2438], ["H", 1.0, 0.3333, 0.2438], ["O", 0.5396, 0.5201, 0.9165], ["O", 0.5463, 0.4376, 0.8581], ["Ca", 0.5778, 0.6158, 0.6998], ["La", 0.8339, 0.8421, 0.6356], ["O", 0.0756, 0.2431, 0.7364], ["Ca", 0.8324, 0.455, 0.9428], ["O", 0.4256, 0.0646, 0.9055], ["La", 0.1963, 0.4305, 0.7013], ["O", 0.849, 0.4394, 0.7618], ["O", 0.6102, 0.714, 0.8691], ["La", 0.6498, 0.1762, 0.6363], ["La", 0.5029, 0.7543, 0.7586], ["O", 0.6675, 0.0157, 0.7593], ["O", 0.1547, 0.8636, 0.6034], ["O", 0.6356, 0.9521, 0.9131], ["O", 0.1763, 0.8426, 0.9615], ["O", 0.0573, 0.0115, 0.6519], ["O", 0.1362, 0.8927, 0.7674], ["O", 0.6779, 0.7186, 0.7388], ["La", 0.5432, 0.7173, 0.9292], ["O", 0.4409, 0.2498, 0.7493], ["O", 0.0452, 0.4444, 0.8409], ["O", 0.986, 0.6402, 0.9134], ["O", 0.9009, 0.6834, 0.6614], ["O", 0.2737, 0.2569, 0.9106], ["Ca", 0.3462, 0.8854, 0.6249], ["O", 0.89, 0.2383, 0.7964], ["Ca", 0.3642, 0.0158, 0.7535], ["La", 0.1961, 0.9241, 0.814], ["La", 0.6403, 0.041, 0.8072], ["O", 0.5135, 0.7685, 0.8049], ["O", 0.3615, 0.6583, 0.9631], ["O", 0.8184, 0.6822, 0.7866], ["Ca", 0.8343, 0.0044, 0.9389], ["O", 0.2117, 0.8364, 0.8627], ["O", 0.876, 0.3645, 0.6594], ["O", 0.2887, 0.4139, 0.8346], ["La", 0.266, 0.19, 0.633], ["La", 0.5919, 0.2486, 0.864], ["La", 0.3767, 0.4647, 0.8779], ["O", 0.526, 0.948, 0.6545], ["La", 0.276, 0.3295, 0.7645], ["La", 0.6535, 0.48, 0.7568], ["O", 0.3221, 0.6951, 0.6052], ["Ca", 0.6268, 0.1354, 0.9311], ["Ca", 0.9737, 0.8135, 0.9412], ["O", 0.8361, 0.6761, 0.6055], ["O", 0.3904, 0.6438, 0.6834], ["La", 0.7475, 0.6034, 0.8891], ["La", 0.0492, 0.2187, 0.8279], ["Ca", 0.1714, 0.2629, 0.9462], ["La", 0.4279, 0.8895, 0.8795], ["La", 0.4473, 0.6409, 0.6356], ["La", 0.1988, 0.0461, 0.8847], ["La", 0.1883, 0.6724, 0.9364], ["La", 0.8745, 0.5204, 0.6951], ["Ca", 0.0893, 0.878, 0.6845], ["O", 0.8285, 0.1526, 0.6077], ["La", 0.4195, 0.2569, 0.7012], ["O", 0.2303, 0.3305, 0.6609], ["Ca", 0.4832, 0.3116, 0.9312], ["O", 0.1573, 0.2704, 0.6025], ["O", 0.1966, 0.7765, 0.6612], ["O", 0.8212, 0.1745, 0.9603], ["La", 0.1064, 0.6606, 0.7545], ["O", 0.6178, 0.2837, 0.9641], ["O", 0.2545, 0.5444, 0.772], ["O", 0.5072, 0.4918, 0.7887], ["O", 0.9685, 0.7321, 0.7223], ["O", 0.8493, 0.846, 0.9089], ["O", 0.3097, 0.0179, 0.7048], ["Ca", 0.6457, 0.4831, 0.6326], ["O", 0.4001, 0.9763, 0.7985], ["O", 0.6264, 0.0465, 0.8567], ["O", 0.345, 0.1344, 0.8515], ["O", 0.4724, 0.4722, 0.6075], ["O", 0.6405, 0.6643, 0.6562], ["O", 0.6497, 0.8098, 0.6068], ["O", 0.6895, 0.3491, 0.9074], ["O", 0.7987, 0.9371, 0.8256], ["O", 0.6965, 0.3576, 0.6056], ["O", 0.343, 0.8034, 0.7384], ["La", 0.0184, 0.3087, 0.633], ["O", 0.6905, 0.8356, 0.9644], ["La", 0.917, 0.8518, 0.7552], ["La", 0.0213, 0.6518, 0.6275], ["O", 0.3612, 0.3277, 0.973], ["O", 0.3839, 0.4404, 0.722], ["O", 0.0329, 0.1027, 0.8681], ["O", 0.8179, 0.6291, 0.9627], ["O", 0.8525, 0.5838, 0.851], ["La", 0.7827, 0.9539, 0.8714], ["Ca", 0.4193, 0.3071, 0.8195], ["Ca", 0.0486, 0.6117, 0.8691], ["O", 0.6449, 0.2792, 0.8188], ["O", 0.4858, 0.0656, 0.6009], ["O", 0.0329, 0.4888, 0.9629], ["O", 0.0276, 0.4733, 0.6034], ["O", 0.4809, 0.2459, 0.6536], ["La", 0.2686, 0.6032, 0.8156], ["O", 0.0317, 0.0408, 0.9618], ["La", 0.6637, 0.683, 0.8203], ["O", 0.1899, 0.1614, 0.8009], ["La", 0.8738, 0.2417, 0.7513], ["La", 0.8773, 0.459, 0.8118], ["La", 0.3828, 0.8513, 0.6912], ["O", 0.3287, 0.6565, 0.9009], ["O", 0.1105, 0.6724, 0.8032], ["O", 0.0418, 0.4931, 0.7176], ["O", 0.6447, 0.4453, 0.7071]]}, "definitions": "The barrier for holes is the channel's valence edge less the insulator's, and that for electrons is the insulator's conduction edge less the channel's. By our own rule, the glass's valence edge passes over one filled level for every 20 anions, which in oxides usually puts it 0.2 to 0.7 eV under the highest, and with nitrogen can put it further. Its conduction edge passes over up to as many empty levels that are spread over fewer than ten atoms.", "run_times": ["r²SCAN and HSE06 on the channel's crystal (4 atoms): 11 s on 16 vCPUs (Intel Xeon).", "melt, quench and vibrations of the glass with PET-MAD, 6 runs (94 atoms): 1,163 to 2,725 s each on 4 vCPUs (AMD EPYC, Intel Xeon).", "r²SCAN relaxation of the glass in the DFT code, 6 runs (94 atoms): 136 to 873 s each on 16 vCPUs (AMD EPYC, Intel Xeon).", "levels of the glass in the DFT code, once with HSE06 and twice with dielectric-dependent PBE0, 6 runs (94 atoms): 455 to 808 s each on 16 vCPUs (AMD EPYC, Intel Xeon).", "melt and quench of the insulator on the channel with PET-MAD, 10 runs (278 atoms): 1,250 to 2,015 s each on 16 vCPUs (AMD EPYC).", "r²SCAN relaxation of the stack in the DFT code, 10 runs (368 atoms): 431 to 1,624 s each on 16 vCPUs (AMD EPYC, Intel Xeon)."]}